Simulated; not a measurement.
{"formula": "Mg6Se5S", "space_group": "C2/m", "property": "point defect", "of": {"defect": "Li on Mg's site", "site": ["Mg", "8j", 0.2447, 0.3375, 0.7469]}, "method": {"name": "DD-RSH-CAM supercell at one k-point, with the atoms held where r²SCAN left them after a search in PBEsol, and corrected for its size", "program": "VASP 6.6.1, with our DFT code for the band gap and the permittivities, and pydefect 0.10.1 for the correction", "known_error": "Four deep acceptors' levels were 0.4 to 1.2 eV deeper than measured."}, "notes": ["Only the nearest neighbours are listed, so longer bonds may be left out.", "The remaining notes are on the crystal's structure and ground state.", "The gap in r²SCAN is typically 20 to 30% too narrow, by our tests."], "structure": {"cell": {"a": 6.65, "b": 11.519, "c": 6.648, "beta": 109.47}, "sites": [["Mg", "4i", 0.2573, 0, 0.7463], ["Mg", "8j", 0.2447, 0.3375, 0.7469], ["Se", "2a", 0, 0, 0], ["Se", "4g", 0, 0.3331, 0], ["Se", "4h", 0, 0.1669, 0.5], ["S", "2d", 0, 0.5, 0.5]], "relaxed_in": "r²SCAN", "starting_structure": "a calculated one from the Alexandria database"}, "values": {"host_band_gap_eV": 3.24, "stable_charges": [0, -1], "further_charges_may_be_stable": true, "transition_levels": [{"charges": "0/-1", "above_valence_band_eV": 0.14, "below_conduction_band_eV": 3.1}]}, "ground_state": {"method": "r²SCAN", "program": "our DFT code", "energy_above_hull_meV_per_atom": 16, "magnetic_order": "none"}, "notes_on_the_results": {"notes": ["Charges from +1 to −1 were calculated, in a supercell of 48 atoms whose images lie 10.2 Å apart. There, at one mean-value k-point, away from Γ, VASP relaxed ten defect structures with PBEsol, and then, with r²SCAN, the best at each charge that the defect held. A relaxation stops, often at its first step in the second functional, once it is predicted to gain under 4 meV more in the first or 8 meV in the second, and that gain is counted. One that runs out of steps may have up to 50 meV left. The size correction (after Kumagai and Oba) uses a static permittivity of 17.1 to 17.2 by axis. Of two sites it is on the one that is lowest at a charge of −1, by 0.01 eV in PBEsol. Its other charges were started only there, and on another site its levels may differ.", "VASP then ran DD-RSH-CAM on two of the defect's structures and on the perfect cell, with the atoms held. Those are the states that were stable in r²SCAN or might become so, and the hybrid hasn't tested any other charge. The valence-band top is the perfect cell's highest level, moved by r²SCAN's step from its k-point to the true top, and the gap of 3.2 eV is DD-RSH-CAM's by our DFT code. DD-RSH-CAM's share of exact exchange falls from 100% at short range to 18% at long range, which is the inverse of the crystal's electronic permittivity, and is half way between at 0.4 Å.", "As the Fermi level rises through the gap, the defect's charge goes from 0 to −1. (0/−1) lies 0.14 eV above the valence-band top and 3.10 eV below the conduction-band bottom. No positive state was found to be stable in the gap (but no starting structure put a second hole into the first one's distortion).", "Counting from the valence-band top, the study from r²SCAN's energies, in HSE06's gap of 2.8 eV, has (0/−1) at 0.13 eV. That puts (0/−1) 2.65 eV below HSE06's conduction-band bottom. That study's energy at a charge of 0 isn't plain r²SCAN's, whose self-interaction tends to spread a carrier. The trapped hole's energy is taken from its orbital, as calculated in the same structure without that carrier.", "At a charge of −1, it has 5 Se at 2.70 to 2.81 Å and 1 S at 2.72 Å, where Mg had 1 S at 2.66 Å and 5 Se at 2.70 to 2.77 Å. At a charge of 0, with one unpaired electron and 78% of the atoms' spin on two Se, it has 5 Se at 2.58 to 2.89 Å and 1 S at 2.74 Å, where Mg had 1 S at 2.66 Å and 5 Se at 2.70 to 2.77 Å, and lies 0.3 Å off the site."]}, "run_times": {"this_property": ["Our DFT code, r²SCAN DFPT permittivity and Born charges with their ground state (12 atoms, 4×4×4 k-mesh, further k-points of its own for the field's response): 27 s on 16 vCPUs (AMD EPYC).", "Our DFT code, RPA@r²SCAN dielectric matrix at one q-point with its ground state (12 atoms, 3 k-points, 1,002 empty bands, 150 eV screening cutoff): 21 s on 16 vCPUs (AMD EPYC).", "Our DFT code, DD-RSH-CAM single point (12 atoms, 36 k-points): 53 s on 16 vCPUs (AMD EPYC).", "Our DFT code, DD-RSH-CAM's screened stand-in single point with band energies (12 atoms, 36 k-points, bands at 2 k-points): 61 s on 16 vCPUs (AMD EPYC).", "Our DFT code, r²SCAN single point (12 atoms, 36 k-points): 6 s on 4 vCPUs (AMD EPYC).", "Our DFT code, HSE06 single point with band energies (12 atoms, 36 k-points, bands at 2 k-points): 66 s on 16 vCPUs (AMD EPYC).", "Our DFT code, r²SCAN single point with band energies (12 atoms, 100 k-points, bands at 4 k-points): 13 s on 4 vCPUs (AMD EPYC).", "Our DFT code, r²SCAN DFPT Γ-point phonons, permittivity and Born charges with their ground state (12 atoms, 4×4×4 k-mesh, further k-points of its own for the field's response): 51 s on 16 vCPUs (AMD EPYC).", "pydefect, finite-size charge corrections, 13 runs: 2 to 3 s each on 4 vCPUs, summing to 28 s.", "Its runs, timed or not, include those on the perfect crystal, and the semilocal search for the defect's structures."]}}